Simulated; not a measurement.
{"formula": "Ca4HgBr8", "space_group": "C2/m", "property": "spin–orbit splittings at the band edges", "method": {"name": "r²SCAN with spin–orbit coupling", "program": "dft", "known_error": "In our tests on 11 semiconductors with no atom heavier than tellurium, r²SCAN's split-off energies were typically 5% under the measured ones (in Carrier and Wei, arXiv:cond-mat/0403409), while its gaps are usually too narrow, and its spin splittings have had only one test against measurement (Sakano et al., arXiv:1205.3005)."}, "notes": ["The bands, and so the gap, were made self-consistent with spin–orbit coupling, with no atom moved.", "The crystal has an inversion, which with time reversal keeps every level twofold, so no band's spins are split.", "Coordinates of k are in the reciprocal axes of the conventional cell.", "The remaining notes are on the crystal's structure and ground state.", "The gap of a halide in r²SCAN+rVV10 is typically 25 to 35% too narrow, by our tests."], "structure": {"cell": {"a": 19.787, "b": 4.234, "c": 13.395, "beta": 129.04}, "sites": [["Ca", "4i", 0.1433, 0, 0.4579], ["Ca", "4i", 0.3379, 0, 0.1724], ["Hg", "2a", 0, 0, 0], ["Br", "4i", 0.0403, 0, 0.755], ["Br", "4i", 0.2881, 0, 0.9175], ["Br", "4i", 0.3303, 0, 0.661], ["Br", "4i", 0.3781, 0, 0.4192]], "relaxed_in": "r²SCAN+rVV10", "starting_structure": "a calculated one from the Alexandria database"}, "values": {"r²SCAN_gap_without_the_coupling_eV": 3.82, "r²SCAN_gap_with_the_coupling_eV": 3.83, "valence_top_at": "near k = (0.21, 0.49, −0.25)", "conduction_bottom_at": "zone-boundary point k = (1, 0, 0)", "valence_spin_splitting_meV": 0, "valence_spin_splitting_coefficient_α_eV_Å": 0, "conduction_spin_splitting_meV": 0, "conduction_spin_splitting_coefficient_α_eV_Å": 0}, "ground_state": {"method": "r²SCAN+rVV10", "program": "dft", "energy_above_hull_meV_per_atom": 37, "magnetic_order": "none"}, "notes_on_the_results": {"notes": ["Without the coupling, neither edge is a threefold level that lies clear of the other bands, so no split-off energy is given."]}, "run_times": {"this_property": ["r²SCAN single point, 2 runs (13 atoms): 11 s (24 k-points) and 31 s (96 k-points) on 4 vCPUs (Intel Xeon).", "r²SCAN single point with band energies, 2 runs (13 atoms, 24 k-points): 7 s (bands at 42 k-points) and 12 s (bands at 63 k-points) on 16 vCPUs (Intel Xeon).", "r²SCAN+SOC single point with band energies (13 atoms, 24 k-points, with a search for the band edges over many further k-points): 27 s on 16 vCPUs (Intel Xeon).", "Together these used 15 vCPU-minutes."]}}